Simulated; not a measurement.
{"formula": "ScCoNiSi2", "space_group": "I-4m2", "property": "plasma frequency and Fermi velocity", "method": {"name": "r²SCAN", "program": "The DFT code and BoltzTraP2 26.3.1", "known_error": "In our tests on 28 metals, its plasma frequencies missed the measured ones by 13% in the median and were mostly too high, most of all in the magnets Fe and FeSn, at 1.7 and 2.6 times the measured."}, "notes": ["BoltzTraP2 interpolated the bands from 264 irreducible k-points. The sums over the Fermi surface are at 300 K, without spin–orbit coupling. The plasma frequency is Drude's, unscreened. All electrons are taken to have one mean free path λ, which isn't calculated. Correlations that make electrons heavier are left out.", "These are the figures of the magnetic order that is given, and can change much with that order.", "The remaining notes are on the crystal's structure and ground state.", "r²SCAN puts the magnetic metals Cr, Fe and Co too low in energy beside many of their compounds, so one that has been made can seem unstable, most of all where that element is among its competing phases.", "r²SCAN can give a metal moments that are too large, or that the real one lacks, and can choose the wrong order."], "structure": {"cell": {"a": 3.791, "c": 9.511}, "sites": [["Sc", "2a", 0, 0, 0], ["Co", "2c", 0, 0.5, 0.25], ["Ni", "2d", 0, 0.5, 0.75], ["Si", "4e", 0, 0, 0.3767]], "relaxed_in": "r²SCAN", "starting_structure": "a calculated one from the Alexandria database"}, "values": {"plasma_frequency_eV": 4.98, "rms_fermi_velocity_1e5_m_per_s": 5.59, "resistivity_times_mean_free_path_1e-16_ohm_m2": 11.4, "lowest_plasma_frequency_eV": 4.35, "highest_plasma_frequency_eV": 6.03, "resistivity_times_mean_free_path_along_best_axis_1e-16_ohm_m2": 7.98, "resistivity_times_mean_free_path_along_worst_axis_1e-16_ohm_m2": 14.5, "spin_polarisation_of_current_percent": 27}, "ground_state": {"method": "r²SCAN", "program": "dft", "energy_above_hull_meV_per_atom": 1, "magnetic_order": "ferromagnetic"}, "notes_on_the_results": {"notes": ["The plasma frequency is 4.35 eV in the ab plane and 6.03 along c, with a root mean square of 4.98.", "The resistivity times λ is 14.5 × 10⁻¹⁶ Ω m² in the ab plane and 7.98 along c, with a harmonic mean of 11.4.", "The mean plasma frequency is 3.97 eV for the majority spin and 3.00 eV for the minority spin, which add in squares. In these sums the two spins have 0.25 and 0.17 states per eV and atom, with root-mean-square velocities of 5.76 and 5.33 × 10⁵ m/s. With one relaxation time, the current's spin polarisation is 27%, in favour of the majority spin."]}, "run_times": {"this_property": ["r²SCAN single point with band energies (5 atoms, 1,568 k-points, bands at 108 k-points, spin-polarised): 31 s on 4 vCPUs (AMD EPYC).", "r²SCAN single point with band energies, 2 runs (5 atoms, 1,568 k-points, spin-polarised): 14 s (bands at 264 k-points) and 19 s (bands at 320 k-points) on 16 vCPUs (AMD EPYC).", "BoltzTraP2, band interpolation and Boltzmann transport, 2 runs (5 atoms, 7 bands): 8 s (108 irreducible k-points) and 9 s (264 irreducible k-points) on 4 vCPUs (AMD EPYC).", "Together these used 12 vCPU-minutes."]}}